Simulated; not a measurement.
{"formula": "Rb8In11", "space_group": "R-3c", "property": "magnetic ground state among collinear orders", "method": {"name": "r²SCAN", "program": "dft", "known_error": "On metals with no moment on V to Ni or in an f shell in our tests, it told rightly whether a magnet has a net moment or is an antiferromagnet in 4 of 7, gave moments to 7 of 18 that have no magnetic order, and made weak magnets' moments several times too large. Its competing phases and elements may have used any of our builds. Put on one zero, their energies agreed within 0.13 meV per atom in nine of ten, but about one magnetic run in fifty ended in another state."}, "notes": ["The polarisation is averaged over about 0.1 eV."], "caution": "Some of these results are doubtful; see the notes after them.", "values": {"magnetic_order": "ferromagnetic", "kind_of_order_is_decided_in_this_method": false, "net_moment_μB_per_formula_unit": 0.84, "magnetisation_T": 0.012, "spin_polarisation_at_fermi_level_percent": 31, "list_of_orders": [{"order": "parallel spins", "energy_meV_per_magnetic_atom": 0}, {"order": "no moments", "energy_meV_per_magnetic_atom": 1.8}]}, "structure": {"cell": {"a": 10.339, "c": 52.583}, "sites": [["Rb", "12c", 0, 0, 0.0792], ["Rb", "36f", 0.0323, 0.4005, 0.3115], ["In", "12c", 0, 0, 0.2019], ["In", "18e", 0.2017, 0, 0.25], ["In", "36f", 0.0069, 0.2833, 0.7205]], "relaxed_in": "r²SCAN", "starting_structure": "a calculated one from the Materials Project"}, "ground_state": {"method": "r²SCAN", "program": "dft", "energy_above_hull_meV_per_atom": 0}, "notes_on_the_results": {"notes": ["By their coarse meshes of k-points, the list's energies can be several meV off.", "The magnetic order is undecided, since the lowest states are too close to rank with confidence. One of them has no moments, and the values are for another. The moment lies between the atoms. DFT often gives a metal weak moments that the real one lacks, so this one's may not be real.", "This is the lowest state found from nine collinear starts. The list's distances and energies, per magnetic atom, are from rougher runs with fewer k-points, on the structure relaxed from parallel spins. With the two compared states relaxed and with the full k-points, the best other state lies 1.7 meV per magnetic atom higher. Most of the moment lies outside the spheres of the atoms that count as magnetic, so these energies aren't couplings between those atoms' spins. The atoms that count as magnetic here are all of the Rb and 8/11 of the In.", "The ground state's Fermi level lies about 0.5 eV above a gap of about 0.3 eV, with 2 electrons between them for every 38 atoms. It isn't a half-metal: the minority spin has a gap of 0.75 eV, but the Fermi level lies 0.07 eV above it."]}}